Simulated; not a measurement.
{"formula": "CsNaOsO4", "space_group": "I-4", "property": "relaxed structure and formation energy", "method": {"name": "r²SCAN", "program": "dft", "known_error": "On oxides and halides in our tests, it missed measured formation enthalpies by 0.07 eV per atom and volumes by 1% on average. Its competing phases and elements may have used any of our builds. Put on one zero, their energies agreed within 0.13 meV per atom in nine of ten, but about one magnetic run in fifty ended in another state."}, "notes": ["A learned potential took the relaxation's first steps, and DFT finished it. No distortion of lower symmetry was looked for, except any that an order of spins or orbitals brings, so the crystal may be unstable against one.", "The values with spin–orbit coupling rest on a further run, with no atom moved. All the others leave it out.", "The hull is built from a list of measured and predicted phases of these elements, in the same method. Most of those were relaxed by a learned potential and then loosely by DFT, which in a few left the potential's cell as it was.", "In our tests the cohesive energies of 22 transition metals missed by 0.4 eV per atom on average, and a compound carries its elements' errors in proportion.", "The formation energy is relative to bcc Cs, bcc Na, hcp Os and O₂ molecules.", "Our list of phases has no other structure of this formula, so none was compared.", "The gap in r²SCAN is typically 20 to 30% too narrow, by our tests."], "structure": {"cell": {"a": 6.374, "c": 8.041}, "sites": [["Cs", "2a", 0, 0, 0], ["Na", "2b", 0, 0, 0.5], ["Os", "2c", 0, 0.5, 0.25], ["O", "8g", 0.1153, 0.264, 0.3232]], "relaxed_in": "r²SCAN", "before_relaxation": {"source": "a calculated one from the Alexandria database", "space_group": "I-4", "cell": {"a": 6.466, "c": 8.192}, "sites": [["Cs", "2a", 0, 0, 0], ["Na", "2b", 0, 0, 0.5], ["Os", "2c", 0, 0.5, 0.25], ["O", "8g", 0.1123, 0.2626, 0.3224]]}}, "values": {"formation_energy_eV_per_atom": -1.456, "energy_above_hull_meV_per_atom": 87, "cohesive_energy_eV_per_atom": 4.49, "band_gap_eV": 1.43, "gap_is_direct": false, "least_direct_gap_eV": 1.52, "density_g_per_cm3": 4.17, "volume_Å3_per_atom": 23.34, "magnetic_order": "none", "formation_energy_with_spin_orbit_eV_per_atom": -1.461, "band_gap_with_spin_orbit_eV": 1.41, "least_direct_gap_with_spin_orbit_eV": 1.48, "dimensions_of_bonding": 3, "is_polar": false, "nearest_neighbours_Å": {"Os–O": 1.78, "Na–O": 2.32, "Cs–O": 3.18}, "neighbours": {"Cs": "8 O (4 at 3.18 and 4 at 3.21 Å)", "Na": "4 O at 2.32 Å [NaO₄ tetrahedron, angles 105 to 112°]", "Os": "4 O at 1.78 Å [OsO₄, with angles of 96 and 141°]", "O": "1 Os at 1.78 Å, 1 Na at 2.32 Å and 2 Cs at 3.18 and 3.21 Å"}, "shortest_distances_of_other_pairs_Å": {"Cs–Os": 3.77, "Na–Os": 3.77}, "lowest_mixture_of_other_formulas": [{"formula": "Cs3NaOs2O9", "space_group": "P6_3/mmc", "share_of_atoms": 0.429, "formation_energy_eV_per_atom": -1.546, "structure_is_by_analogy": true}, {"formula": "Na3OsO4", "space_group": "P2/c", "share_of_atoms": 0.229, "formation_energy_eV_per_atom": -1.6, "structure_is_by_analogy": true}, {"formula": "Cs2OsO4", "space_group": "Pnma", "share_of_atoms": 0.2, "formation_energy_eV_per_atom": -1.543, "structure_is_from": "our own calculations"}, {"formula": "NaOsO3", "space_group": "P2_1/m", "share_of_atoms": 0.143, "formation_energy_eV_per_atom": -1.445, "structure_is_from": "our own calculations"}], "energy_above_that_mixture_meV_per_atom": 87}, "notes_on_the_results": {"notes": ["Through its 4 O, Na shares corners with 4 Os. Through its 4 O, Os shares corners with 4 Na. That count leaves out Cs.", "No moments survive from a start with parallel spins.", "The band gap is indirect, from the zone-boundary point k = (0.5, 0.5, 0.5) to the zone-boundary point k = (0, 0, 1). The least direct gap lies at the zone-boundary point k = (0, 0, 1). Here k is in the reciprocal axes of the conventional cell."]}, "run_times": {"relaxation_and_ground_state": ["The learned potential PET-MAD, first guess at the structure, which DFT may not use (7 atoms): 9 s on 4 vCPUs (AMD EPYC).", "r²SCAN single point, 3 runs (7 atoms): from 6 s (45 k-points) to 19 s (4×4×4 k-mesh, spin-polarised) on 4 vCPUs (Intel Xeon), summing to 41 s.", "r²SCAN relaxation (7 atoms, 4×4×4 k-mesh, 6 steps): 11 s on 4 vCPUs (Intel Xeon).", "r²SCAN single point with band energies, 3 runs (7 atoms, 4×4×4 k-mesh): from 13 s (bands at 30 k-points) to 19 s (bands at 76 k-points) on 4 vCPUs (Intel Xeon), summing to 46 s.", "r²SCAN+SOC single point with band energies (7 atoms, 45 k-points, bands at 11 k-points): 16 s on 4 vCPUs (Intel Xeon).", "Together these used 8.2 vCPU-minutes."]}}